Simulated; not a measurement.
{"title": "H* + H* → H₂(g), at the two atoms of one dimer (Si–H and Si–H) on Si(001)-2×1, with one As atom just under the site", "sort": "recombinative desorption", "process": "epitaxy on Si from the vapour, or its doping, pretreatment or contamination", "equation": "H* + H* → H₂(g)", "surface": "Si(001)-2×1, with one As atom just under the site: rows of dimers, eight to a cell. It is clean but for the reacting site. The site is the two atoms of one dimer (Si and Si), which each bear H. In the equation, * marks a group on the surface.", "series": [{"series": "recombinative desorption, as a guest atom changes (reaction: H* + H* → H₂(g); crystal: Si; face: (001)-2×1; cover of the other sites: none; at the two atoms of one dimer (Si–H and Si–H))", "what_changes": "a guest atom", "here": "with one As atom just under the site"}, {"series": "recombinative desorption, as the reaction changes (crystal: Si; face: (001)-2×1; cover of the other sites: none; site: the two atoms of one dimer; a guest atom: with one As atom just under the site)", "what_changes": "the reaction", "here": "H* + H* → H₂(g), at the two atoms of one dimer (Si–H and Si–H)"}, {"series": "recombinative desorption, as the cover of the other sites changes (reaction: H* + H* → H₂(g); crystal: Si; face: (001)-2×1; a guest atom: with one As atom just under the site; at the two atoms of one dimer (Si–H and Si–H))", "what_changes": "the cover of the other sites", "here": "none"}, {"series": "recombinative desorption, as the site changes (reaction: H* + H* → H₂(g); crystal: Si; face: (001)-2×1; cover of the other sites: none; a guest atom: with one As atom just under the site)", "what_changes": "the site", "here": "at the two atoms of one dimer (Si–H and Si–H)"}], "method": {"slab": "The slab has 7 atomic layers, and was built at the bulk's r²SCAN+rVV10 lattice constants. Its lowest two layers are held, as is the underside's ending of H. The top's reconstruction and cover were chosen, and weren't tested against others. For this record DFT relaxed all but the 64 held atoms of the slab's 146 (Si₁₁₁AsH₃₄), in a periodic cell of 15.37 by 15.37 Å at 90° (2.36 nm²) that is 22.5 Å high.", "dft": "Plane-wave PAW DFT in our DFT code, with a cutoff of 510 eV (around which the plane waves fade out), the single k-point (0.25, 0.25), Gaussian smearing of 0.02 eV and a dipole correction. Each gas is one molecule in a box, at the same cutoff. Structures were converged on r²SCAN+rVV10's own forces, to 0.03 eV/Å unless a doubt says otherwise, by our optimiser, in which a learned potential only chooses the next point. Each energy is then a single point with a search for lower electronic states, magnetic ones included. The values in HSE06-D3(BJ), rev-vdW-DF2 and RPBE are such single points on r²SCAN+rVV10's structures, and not those methods' own minima or saddles. RPBE has no dispersion term, so can put a state that dispersion binds, as it does a large adsorbed molecule, far too high.", "search": "Paths were searched with the potential PET-MAD (PET-MAD-S 1.6, learned from r²SCAN without spin), with D3(BJ) added. From 3 choices of reacting atoms it relaxed 96 poses with the bonds half made, tried to climb from 3 of them to saddles, and drove the bonds from 10 other starts, and found 13 paths, repeats included. 2 of the lowest paths were then tried in DFT. The record gives one that runs downhill from the gas if there is one, and otherwise the lowest, preferring those without side reactions. Each saddle has a negative curvature in DFT, and was followed down on both sides. A lower path, or another reaction altogether, may exist.", "zero_point_terms": "They are harmonic, from the vibrations of 8 atoms at and around the reacting bonds, with all the others held. Each is for r²SCAN+rVV10's own states, and needn't suit a method whose value is between others."}, "known_errors": ["This sort of step missed our check against measurements. Against 6 measured barriers to the desorption of H₂ from Si, Ge and diamond, and of HCl and HBr from Ge, with zero-point terms added and the lowest of our mechanisms for each, r²SCAN+rVV10 was off by 0.33 eV on average (15% of their mean size), and too high in 4. On the same structures the error was 0.34 eV (15%) in HSE06-D3(BJ), 0.43 eV (19%) in rev-vdW-DF2, 0.49 eV (21%) in RPBE. Of 8 differences over 0.3 eV between those cases, r²SCAN+rVV10 had the right sign in 8, and was off by 0.63 eV (39%) on average. Most of the references rest on desorption peaks with an assumed prefactor, and are uncertain by about 15%. The largest misses, on diamond, are each for one mechanism. ", "In 94 random steps of this kind, a second search with two to four times the tries found a path more than 0.1 eV lower, or one with no barrier, in 6, where barriers averaged 1.0 eV. Six slower ones hadn't ended, and neither search can find a mechanism that wasn't among its routes.", "On our structures, mostly of non-metals, VASP's single points repeated 133 of r²SCAN+rVV10's barriers to 0.008 eV on average (1% of their mean size), and 159 reaction energies to 0.012 eV (1%). A finer k-mesh moved such values by under 0.01 eV on average (under 1%), and by 0.17 eV at most.", "Energies are electronic ones, extrapolated to no smearing, with no zero-point, thermal or entropy terms and no spin–orbit coupling. They hold for this slab and coverage, and the slab's size wasn't varied for this case."], "reacting_bonds": {"site_and_mechanism": "the two groups join and leave", "bonds_to_form": ["H145–H146"], "bonds_to_break": ["Si11–H145", "Si12–H146"], "pairs_that_the_search_drew_together": ["Si11–H146"]}, "outcome": "One saddle was found on the path.", "values": [{"quantity": "barrier", "definition": "The energy of the saddle less that of the surface before the step.", "eV": {"r²SCAN+rVV10": 2.64, "HSE06-D3(BJ)": 2.6, "rev-vdW-DF2": 2.45, "RPBE": 2.47}, "agreement": "The slab's 3 methods with dispersion span 0.19 eV, or 7% of r²SCAN+rVV10's value.", "zero_point_term_to_add_eV": {"r²SCAN+rVV10": -0.11}}, {"quantity": "reverse barrier", "definition": "The energy of the saddle less that of the path's end.", "eV": {"r²SCAN+rVV10": 0.55, "HSE06-D3(BJ)": 0.56, "rev-vdW-DF2": 0.7, "RPBE": 0.75}, "agreement": "The slab's 3 methods with dispersion span 0.15 eV, or 27% of r²SCAN+rVV10's value.", "zero_point_term_to_add_eV": {"r²SCAN+rVV10": 0.01}}, {"quantity": "reaction energy", "definition": "The energy of the products apart less that of the surface before the step. It's negative where the step releases energy. The surface after is the lowest of 3 relaxed forms.", "eV": {"r²SCAN+rVV10": 2.14, "HSE06-D3(BJ)": 2.13, "rev-vdW-DF2": 1.82, "RPBE": 1.69}, "agreement": "The slab's 3 methods with dispersion agree on the sign, and span 0.32 eV, or 15% of r²SCAN+rVV10's value. RPBE, without dispersion, has the same sign as r²SCAN+rVV10.", "zero_point_term_to_add_eV": {"r²SCAN+rVV10": -0.17}}, {"quantity": "reaction energy before anything leaves", "definition": "The energy of the path's end less that of the surface before the step.", "eV": {"r²SCAN+rVV10": 2.09, "HSE06-D3(BJ)": 2.04, "rev-vdW-DF2": 1.75, "RPBE": 1.72}, "agreement": "The slab's 3 methods with dispersion agree on the sign, and span 0.34 eV, or 16% of r²SCAN+rVV10's value. RPBE, without dispersion, has the same sign as r²SCAN+rVV10.", "zero_point_term_to_add_eV": {"r²SCAN+rVV10": -0.12}}, {"quantity": "desorption energy of what leaves", "definition": "The energy of the products apart less that of the path's end. It includes the surface's relaxation afterwards, and no barrier to it was searched for.", "eV": {"r²SCAN+rVV10": 0.06, "HSE06-D3(BJ)": 0.1, "rev-vdW-DF2": 0.07, "RPBE": -0.03}, "agreement": "The slab's 3 methods with dispersion agree on the sign, and span 0.04 eV.", "zero_point_term_to_add_eV": {"r²SCAN+rVV10": -0.05}}], "rate_constants": {"about": "log₁₀ of rates in s⁻¹ over one saddle at one site, by harmonic transition-state theory. Each takes its method's energies, and r²SCAN+rVV10's quantum vibrations of the atoms that the zero-point terms cover, with those under 50 cm⁻¹ raised to that. The spread is that of the methods with dispersion. It isn't the whole error, since tunnelling, other paths, anharmonic motion and the other atoms' entropy are left out. None is given where a barrier is too low for the theory, or from a molecule that the method binds by under 3kT. They haven't been checked against measurements, and aren't rates of growth or etching.", "tables": [{"of": "From the surface before the step over the saddle.", "rates": [{"celsius": 400, "log10_per_second": {"r²SCAN+rVV10": -5.7, "HSE06-D3(BJ)": -5.4, "rev-vdW-DF2": -4.3, "RPBE": -4.4}, "spread_in_decades": 1.4}, {"celsius": 600, "log10_per_second": {"r²SCAN+rVV10": -1.3, "HSE06-D3(BJ)": -1.1, "rev-vdW-DF2": -0.2, "RPBE": -0.3}, "spread_in_decades": 1.1}, {"celsius": 800, "log10_per_second": {"r²SCAN+rVV10": 1.5, "HSE06-D3(BJ)": 1.7, "rev-vdW-DF2": 2.4, "RPBE": 2.3}, "spread_in_decades": 0.9}, {"celsius": 1000, "log10_per_second": {"r²SCAN+rVV10": 3.4, "HSE06-D3(BJ)": 3.6, "rev-vdW-DF2": 4.1, "RPBE": 4.1}, "spread_in_decades": 0.7}]}]}, "notes": ["HSE06-D3(BJ)'s values are less sure, since the program warned of the surface before the step, the saddle, the path's end and the surface after the step (dispersion reference change, gap may close)."], "states": {"about": "All of these are r²SCAN+rVV10's, unless a key names another method. An atom's number is its place in the cell, and a bonded neighbour is any atom within about 1.3 times the sum of the covalent radii, which at a saddle can be a mere contact. Energies count from the surface before the step, with any arriving gas far away. An imaginary wavenumber is from DFT's curvature along a direction that the optimiser's model gave, so its size is a lower limit. Stiff vibrations are the harmonic ones above 1300 cm⁻¹, of the atoms around the reacting bonds alone. Bader's charges are left out where their basins were doubtful, and on a slab with covalent bonds between like atoms, where their signs can mislead. Löwdin's are on another scale, and are too positive by the electrons that their orbitals miss, as their mean shows. Atoms' moments are Hirshfeld's. A slab's gap and edges are those of the whole thin slab at its k-points, surface states and underside included, so they aren't the material's own. Those points omit Γ, so they can overstate even the slab's gap, and serve only to compare states. Where a molecule has no bound empty level, its LUMO is a state of its box. The dipole is the whole cell's, and is positive where its positive end is on top.", "in_order": [{"state": "the surface before the step", "is": "a minimum", "energy_eV": 0.0, "lengths_Å": {"H145–H146": 3.49, "Si11–H145": 1.49, "Si12–H146": 1.49, "Si11–H146": 3.24}, "stiff_vibrations_per_cm": [2170, 2176], "bonded_neighbours_Å": {"Si11": "H145 1.49, Si27 2.36, Si12 2.40, As23 2.40", "Si12": "H146 1.49, Si28 2.36, Si24 2.36, Si11 2.40", "H145": "Si11 1.49", "H146": "Si12 1.49"}, "loewdin_charges_e": {"Si11": 0.23, "Si12": 0.16, "H145": -0.03, "H146": -0.03, "mean of all atoms": 0.04}, "moments_muB": {"cell": 1.0, "Si8": 0.54}, "gap_eV": {"r²SCAN+rVV10": 0.34, "HSE06-D3(BJ)": 0.63}, "band_edges_from_the_vacuum_eV": {"r²SCAN+rVV10": {"highest_filled": -5.05, "lowest_empty": -4.71}, "HSE06-D3(BJ)": {"highest_filled": -5.14, "lowest_empty": -4.51}}, "dipole_e_Å": -0.33}, {"state": "the path's start", "is": "a minimum", "energy_eV": 0.0, "lengths_Å": {"H145–H146": 3.51, "Si11–H145": 1.49, "Si12–H146": 1.49, "Si11–H146": 3.25}}, {"state": "the saddle", "is": "a saddle", "energy_eV": 2.64, "lengths_Å": {"H145–H146": 0.97, "Si11–H145": 1.68, "Si12–H146": 2.09, "Si11–H146": 1.75}, "angles_deg": {"Si11–H145–H146": 77, "Si12–H146–H145": 147}, "imaginary_wavenumber_per_cm": 889, "stiff_vibrations_per_cm": [1396, 1851], "bonded_neighbours_Å": {"Si11": "H145 1.68, H146 1.75, Si27 2.35, Si12 2.40, As23 2.39", "Si12": "Si28 2.38, Si24 2.38, Si11 2.40", "H145": "H146 0.97, Si11 1.68", "H146": "H145 0.97, Si11 1.75"}, "loewdin_charges_e": {"Si11": 0.32, "Si12": -0.18, "H145": 0.05, "H146": 0.15, "mean of all atoms": 0.04}, "moments_muB": {"cell": 1.0, "Si8": 0.51}, "gap_eV": {"r²SCAN+rVV10": 0.29, "HSE06-D3(BJ)": 0.55}, "dipole_e_Å": -0.31}, {"state": "the path's end", "is": "a minimum", "energy_eV": 2.09, "lengths_Å": {"H145–H146": 0.75, "Si11–H145": 3.16, "Si12–H146": 3.94, "Si11–H146": 3.07}, "stiff_vibrations_per_cm": [4368], "bonded_neighbours_Å": {"Si11": "Si27 2.30, Si12 2.33, As23 2.38", "Si12": "Si11 2.33, Si24 2.39, Si28 2.40", "H145": "H146 0.75", "H146": "H145 0.75"}, "loewdin_charges_e": {"Si11": 0.27, "Si12": -0.12, "H145": 0.04, "H146": 0.04, "mean of all atoms": 0.04}, "moments_muB": {"cell": 1.0, "Si8": 0.25, "Si3": 0.11}, "gap_eV": {"r²SCAN+rVV10": 0.22, "HSE06-D3(BJ)": 0.37}, "dipole_e_Å": -0.36}, {"state": "the surface after the step", "is": "a minimum", "bonded_neighbours_Å": {"Si11": "Si12 2.37, Si27 2.41, As23 2.50", "Si12": "Si28 2.31, Si24 2.32, Si11 2.37"}, "loewdin_charges_e": {"Si11": -0.08, "Si12": 0.15, "mean of all atoms": 0.04}, "moments_muB": {"cell": 1.0, "Si12": 0.24, "Si7": 0.12, "Si15": 0.11}, "gap_eV": {"r²SCAN+rVV10": 0.23, "HSE06-D3(BJ)": 0.38}, "band_edges_from_the_vacuum_eV": {"r²SCAN+rVV10": {"highest_filled": -4.98, "lowest_empty": -4.75}, "HSE06-D3(BJ)": {"highest_filled": -4.93, "lowest_empty": -4.55}}, "dipole_e_Å": -0.38}, {"state": "the leaving gas", "is": "a molecule of H₂", "lengths_Å": {"H145–H146": 0.74}, "stiff_vibrations_per_cm": [4429], "bonded_neighbours_Å": {"H145": "H146 0.74", "H146": "H145 0.74"}, "loewdin_charges_e": {"H145": 0.04, "H146": 0.04, "mean of all atoms": 0.04}, "homo_lumo_gap_eV": {"r²SCAN+rVV10": 10.91, "HSE06-D3(BJ)": 11.49}}]}, "structures": {"about": "Positions in Å of the reacting groups and the atoms that hold them, with the vacuum along +z. The slab is periodic in its plane, so two bonded atoms may be printed a cell apart. The minima and saddles are r²SCAN+rVV10's.", "the path's start": "Si11 8.37 7.71 14.94; Si12 10.78 7.67 14.98; As23 7.82 5.70 13.75; Si24 11.42 5.74 13.78; Si27 7.80 9.68 13.78; Si28 11.42 9.58 13.75; H145 7.79 7.54 16.30; H146 11.29 7.69 16.38", "the saddle": "Si11 8.57 7.73 14.61; Si12 10.90 7.67 15.18; As23 7.82 5.65 13.72; Si24 11.42 5.80 13.81; Si27 7.79 9.78 13.76; Si28 11.42 9.53 13.79; H145 8.15 7.55 16.23; H146 9.12 7.56 16.27", "the path's end": "Si11 8.73 7.79 14.45; Si12 10.91 7.66 15.25; As23 7.81 5.72 13.74; Si24 11.43 5.84 13.79; Si27 7.76 9.77 13.80; Si28 11.42 9.51 13.81; H145 6.86 7.26 16.93; H146 7.53 7.06 17.18"}, "run_times": ["relaxations with the learned potential PET-MAD and D3(BJ) (146 atoms): 114 s on 8 vCPUs (Intel Xeon).", "r²SCAN+rVV10 relaxation in our DFT code, with the learned potential PET-MAD choosing the steps, 6 runs (144 to 146 atoms): 207 to 717 s each on 16 vCPUs (AMD EPYC).", "r²SCAN+rVV10 single point in our DFT code, with a search for lower electronic states, 9 runs (144 to 146 atoms): 134 to 351 s each on 16 vCPUs (AMD EPYC, Intel Xeon).", "search for the step's paths with the learned potential PET-MAD and D3(BJ) (146 atoms): 879 s on 16 vCPUs (AMD EPYC).", "r²SCAN+rVV10 search for saddles and their ends in our DFT code, with the learned potential PET-MAD choosing the steps (146 atoms): 2,150 s on 16 vCPUs (AMD EPYC).", "r²SCAN+rVV10 relaxation of a molecule in our DFT code, with the learned potential PET-MAD choosing the steps (2 atoms): 13 s on 8 vCPUs (Intel Xeon).", "r²SCAN+rVV10 single point of a molecule in our DFT code, with a search for lower electronic states (2 atoms): 27 s on 8 vCPUs (Intel Xeon).", "rev-vdW-DF2 single point of a molecule in our DFT code, with a search for lower electronic states (2 atoms): 23 s on 8 vCPUs (Intel Xeon).", "RPBE single point of a molecule in our DFT code, with a search for lower electronic states (2 atoms): 17 s on 8 vCPUs (Intel Xeon).", "HSE06-D3(BJ) single point of a molecule in our DFT code, with a search for lower electronic states (2 atoms): 35 s on 8 vCPUs (Intel Xeon).", "rev-vdW-DF2 single point in our DFT code, with a search for lower electronic states (146 atoms): 155 s on 16 vCPUs (AMD EPYC).", "RPBE single point in our DFT code, with a search for lower electronic states (146 atoms): 175 s on 16 vCPUs (Intel Xeon).", "HSE06-D3(BJ) single point in our DFT code, with a search for lower electronic states (146 atoms): 24 s on one H200.", "rev-vdW-DF2 single points on 3 structures in our DFT code, with a search for lower electronic states (146 atoms): 444 s on 16 vCPUs (AMD EPYC).", "RPBE single points on 3 structures in our DFT code, with a search for lower electronic states (146 atoms): 314 s on 16 vCPUs (AMD EPYC).", "HSE06-D3(BJ) single points on 3 structures in our DFT code, with a search for lower electronic states (146 atoms): 80 s on one H200.", "r²SCAN+rVV10 force constants by finite differences in our DFT code, 4 runs (144 to 146 atoms): 1,225 to 1,676 s each on 16 vCPUs (AMD EPYC, Intel Xeon).", "r²SCAN+rVV10 force constants by finite differences in our DFT code (2 atoms): 69 s on 8 vCPUs (Intel Xeon)."]}